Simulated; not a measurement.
{"formula": "Mg2CuZn3", "space_group": "R-3m", "property": "plasma frequency and Fermi velocity", "method": {"name": "r²SCAN", "program": "The DFT code and BoltzTraP2 26.3.1", "known_error": "In our tests on 28 metals, its plasma frequencies missed the measured ones by 13% in the median and were mostly too high, most of all in the magnets Fe and FeSn, at 1.7 and 2.6 times the measured."}, "notes": ["BoltzTraP2 interpolated the bands from 580 irreducible k-points. The sums over the Fermi surface are at 300 K, without spin–orbit coupling. The plasma frequency is Drude's, unscreened. All electrons are taken to have one mean free path λ, which isn't calculated. Correlations that make electrons heavier are left out."], "values": {"plasma_frequency_eV": 6.53, "rms_fermi_velocity_1e5_m_per_s": 10.4, "resistivity_times_mean_free_path_1e-16_ohm_m2": 12.6, "lowest_plasma_frequency_eV": 6.4, "highest_plasma_frequency_eV": 6.6, "resistivity_times_mean_free_path_along_best_axis_1e-16_ohm_m2": 12.4, "resistivity_times_mean_free_path_along_worst_axis_1e-16_ohm_m2": 13.2}, "structure": {"cell": {"a": 5.074, "c": 12.408}, "sites": [["Mg", "6c", 0, 0, 0.3735], ["Cu", "3a", 0, 0, 0], ["Zn", "9d", 0.5, 0, 0.5]], "relaxed_in": "r²SCAN", "starting_structure": "a calculated one from the Alexandria database"}, "ground_state": {"method": "r²SCAN", "program": "dft", "energy_above_hull_meV_per_atom": 0, "magnetic_order": "none"}, "notes_on_the_results": {"notes": ["The plasma frequency is 6.60 eV in the ab plane and 6.40 along c, with a root mean square of 6.53. On their own k-mesh, these sums have 0.23 states per eV and atom at the Fermi level.", "The resistivity times λ is 12.4 × 10⁻¹⁶ Ω m² in the ab plane and 13.2 along c, with a harmonic mean of 12.6."]}, "run_times": {"this_property": ["r²SCAN single point with band energies, 4 runs (6 atoms, 8×8×8 k-mesh): from 12 s (bands at 85 k-points) to 18 s (bands at 320 k-points) on 4 vCPUs (AMD EPYC), summing to 59 s.", "r²SCAN single point with band energies (6 atoms, 8×8×8 k-mesh, bands at 580 k-points): 8 s on 16 vCPUs (AMD EPYC).", "BoltzTraP2, band interpolation and Boltzmann transport, 3 runs (6 atoms, 3 bands): from 6 s (85 irreducible k-points) to 11 s (580 irreducible k-points) on 4 vCPUs (AMD EPYC), summing to 24 s.", "Together these used 7.7 vCPU-minutes."]}}